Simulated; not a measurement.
{"formula": "TlGdTe2", "space_group": "R-3m", "property": "altermagnetism and spin splitting", "method": {"name": "r²SCAN+rVV10", "program": "dft", "known_error": "Its classing of a given order agreed with a second analysis for all 137 antiferromagnets in our tests, so it is as sure as the calculated order and structure."}, "notes": ["These values belong to the calculated collinear order, which may well not be the real one, and another order would have others.", "The values leave out spin–orbit coupling.", "The remaining notes are on the crystal's structure and ground state.", "Without spin–orbit coupling, a narrow gap in r²SCAN+rVV10 of a compound of Sb, Te, Hg or Tl can be too wide as well as too narrow.", "With spin–orbit coupling a gap in r²SCAN+rVV10 is usually too narrow, so it needn't be nearer the real one than the gap without.", "r²SCAN+rVV10 can choose the wrong magnetic order, or give one to a crystal that really has none."], "structure": {"cell": {"a": 4.447, "c": 24.242}, "sites": [["Tl", "3a", 0, 0, 0], ["Gd", "3b", 0, 0, 0.5], ["Te", "6c", 0, 0, 0.2392]], "relaxed_in": "r²SCAN+rVV10", "starting_structure": "a calculated one from the Materials Project"}, "values": {"is_altermagnet": false, "largest_spin_moment_within_a_sphere_μB": 7.03}, "ground_state": {"method": "r²SCAN+rVV10", "program": "dft", "energy_above_hull_meV_per_atom": 0, "magnetic_order": "antiferromagnetic"}, "notes_on_the_results": {"notes": ["In the calculated order, spins are opposed in 2/3 of the Gd–Gd pairs at 4.45 Å. The real crystal's pattern can be another.", "It isn't an altermagnet, since a translation takes one spin's atoms to the other's, which makes the two spins' bands the same at every k-point. None of the orders that were searched is one."]}}